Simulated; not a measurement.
{"formula": "K2NaBiO4", "space_group": "I-4", "property": "spin–orbit splittings at the band edges", "method": {"name": "r²SCAN with spin–orbit coupling", "program": "dft", "known_error": "In our tests on 11 semiconductors with no atom heavier than tellurium, r²SCAN's split-off energies were typically 5% under the measured ones (in Carrier and Wei, arXiv:cond-mat/0403409), while its gaps are usually too narrow, and its spin splittings have had only one test against measurement (Sakano et al., arXiv:1205.3005)."}, "notes": ["The bands, and so the gap, were made self-consistent with spin–orbit coupling, with no atom moved.", "The remaining notes are on the crystal's structure and ground state.", "The gap in r²SCAN is typically 20 to 30% too narrow, by our tests."], "structure": {"cell": {"a": 6.249, "c": 7.744}, "sites": [["K", "2a", 0, 0, 0], ["K", "2c", 0, 0.5, 0.25], ["Na", "2b", 0, 0, 0.5], ["Bi", "2d", 0, 0.5, 0.75], ["O", "8g", 0.1702, 0.287, 0.6134]], "relaxed_in": "r²SCAN", "starting_structure": "a calculated one from the Alexandria database"}, "values": {"r²SCAN_gap_without_the_coupling_eV": 2.18, "r²SCAN_gap_with_the_coupling_eV": 2.2, "valence_top_at": "Γ", "conduction_bottom_at": "Γ", "valence_spin_splitting_meV": 0, "valence_spin_splitting_coefficient_α_eV_Å": "under 0.05", "conduction_spin_splitting_meV": 0, "conduction_spin_splitting_coefficient_α_eV_Å": "under 0.05"}, "ground_state": {"method": "r²SCAN", "program": "dft", "energy_above_hull_meV_per_atom": 71, "magnetic_order": "none"}, "notes_on_the_results": {"notes": ["Without the coupling, neither edge is a threefold level that lies clear of the other bands, so no split-off energy is given.", "Spins at the valence edge: the band's two branches lie within 1 meV of each other. Near Γ they have no splitting that is linear in k, or one with a coefficient under 0.05 eV Å. The fit gives about 0.015, which is too small to be resolved here.", "Spins at the conduction edge: the band's two branches lie within 1 meV of each other. Near Γ they have no splitting that is linear in k, or one with a coefficient under 0.05 eV Å. The fit gives about 0.005, which is too small to be resolved here.", "The remaining notes are on the crystal's structure and ground state.", "The crystal lies 71 meV per atom above another structure of this formula, one from our own calculations in space group P2/c."]}, "run_times": {"this_property": ["r²SCAN+SOC single point with band energies (8 atoms, 4×4×4 k-mesh, with a search for the band edges over many further k-points): 7 s on 16 vCPUs (AMD EPYC)."]}}